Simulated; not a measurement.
{"formula": "BaFeF5", "space_group": "C2/c", "property": "magnetic ground state among collinear orders", "method": {"name": "r²SCAN+U (U = 2.5 eV on Fe)", "program": "dft", "known_error": "On oxides and halides with a U in our tests, it told rightly whether a magnet has a net moment or is an antiferromagnet in 158 of 184, missed measured ordered moments by 0.3 μB on average, and gave an order to 10 of 11 that really have none. Its competing phases and elements may have used any of our builds. Put on one zero, their energies agreed within 0.13 meV per atom in nine of ten, but about one magnetic run in fifty ended in another state."}, "notes": ["The moments are spins alone, and a site's is that within a sphere whose radius is about 0.4 of its atom's shortest bond.", "A label such as F2 counts that element's sites, in the structure's order.", "In our tests on five chlorides and bromides, the gap in r²SCAN with a U was up to 1.5 eV too narrow. We have tested no fluoride, whose gap may be several eV too narrow."], "caution": "Some of these results are doubtful; see the notes after them.", "values": {"magnetic_order": "antiferromagnetic", "kind_of_order_is_decided_in_this_method": true, "net_moment_μB_per_formula_unit": 0.0, "site_moments_μB": {"Fe": [4.06, -4.06], "F2": [0.1, -0.1], "F3": [0.09, -0.09]}, "list_of_orders": [{"order": "the ground state's order (spins opposed in all of the Fe–Fe pairs at 3.81 Å, all at 5.27 Å and none at 7.47 Å)", "energy_meV_per_magnetic_atom": -32}, {"order": "spins opposed in all of the Fe–Fe pairs at 3.81 Å, half at 5.27 Å and none at 7.47 Å", "energy_meV_per_magnetic_atom": -31}, {"order": "spins opposed in all of the Fe–Fe pairs at 3.81 Å, half at 5.27 Å and all at 7.47 Å", "energy_meV_per_magnetic_atom": -31}, {"order": "spins opposed in all of the Fe–Fe pairs at 3.81 Å, none at 5.27 Å and none at 7.47 Å", "energy_meV_per_magnetic_atom": -31}, {"order": "parallel spins", "energy_meV_per_magnetic_atom": 0}]}, "structure": {"cell": {"a": 7.471, "b": 7.443, "c": 7.622, "beta": 93.32}, "sites": [["Ba", "4e", 0, 0.4575, 0.25], ["Fe", "4a", 0, 0, 0], ["F", "4e", 0, 0.0834, 0.25], ["F", "8f", 0.0573, 0.2423, 0.5641], ["F", "8f", 0.2514, 0.0515, 0.9976]], "relaxed_in": "r²SCAN+U (U = 2.5 eV on Fe)", "starting_structure": "a calculated one from the Alexandria database"}, "ground_state": {"method": "r²SCAN+U", "program": "dft", "energy_above_hull_meV_per_atom": 36}, "notes_on_the_results": {"notes": ["By their coarse meshes of k-points, the list's energies can be several meV off.", "The crystal lies 36 meV per atom above another structure of this formula, a measured one (COD 1000122) in space group P2_1/c.", "Spins are opposed in all of the Fe–Fe pairs at 3.81 Å and in all at 5.27 Å. The spins form alternating (1 0 −1) layers, 2.7 Å apart. The pairs that F bridges at over 140° are Fe–F–Fe at 3.81 Å (144°), all opposed.", "This is the lowest state found from 11 collinear starts. The list's distances and energies, per Fe, are from rougher runs with fewer k-points, on the structure relaxed from parallel spins. With the full k-points, and relaxed only where that promised a gain, this state lies 32 meV per Fe below parallel spins. Relaxing this order promised next to no gain, so its structure is the one to which the parallel start relaxed. The list leaves out further states, from −16.3 up."]}}